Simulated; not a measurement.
{"formula": "K2CePuO6", "space_group": "Fm-3m", "property": "magnetic ground state among collinear orders", "method": {"name": "r²SCAN", "program": "dft", "known_error": "On compounds of Ce, Yb and the actinides in our tests, it told rightly whether a magnet has a net moment or is an antiferromagnet in 29 of 41, and gave moments to 30 of 43 that have no magnetic order."}, "notes": ["The moments are spins alone, and a site's is that within a sphere whose radius is about 0.4 of its atom's shortest bond.", "The values with spin–orbit coupling rest on a further run, with no atom moved and the spins started along c. All the others leave it out. A small change in an actinide's spin doesn't show that the coupling matters little.", "A partly filled 5f shell has several states in r²SCAN, and a calculation can end in one that is up to 0.1 eV per atom above the lowest, with another gap and another ranking of the magnetic orders.", "The moments on plutonium are the spins alone, without the orbital moment, which opposes the spin and is usually as large or larger. The real moments on plutonium, and their order, may be quite different, or they may vanish.", "r²SCAN puts the filled 5f levels of plutonium too high and the empty ones too low, so the real gap may be much wider than r²SCAN's, as it was by 1.5 to 2 eV in our tests of three dioxides.", "With spin–orbit coupling a gap in r²SCAN is usually too narrow, so it needn't be nearer the real one than the gap without."], "caution": "Some of these results are doubtful; see the notes after them.", "values": {"magnetic_order": "antiferromagnetic", "kind_of_order_is_decided_in_this_method": true, "net_moment_μB_per_formula_unit": 0.0, "site_moments_μB": {"Pu": [2.04, -2.04], "O": [0.06, -0.06]}, "with_spin_orbit": {"sizes_of_spin_moments_μB": {"Pu": 1.86}}, "without_it_on_the_same_k_points": {"sizes_of_spin_moments_μB": {"Pu": 2.04}}, "list_of_orders_from_another_structure_or_filling": [{"order": "the ground state's order (spins opposed in half of the Pu–Pu pairs at 6.07 Å)", "energy_meV_per_magnetic_atom": -269}, {"order": "spins opposed in 2/3 of the Pu–Pu pairs at 6.07 Å", "energy_meV_per_magnetic_atom": -42}, {"order": "parallel spins", "energy_meV_per_magnetic_atom": 0}, {"order": "no moments", "energy_meV_per_magnetic_atom": 172}]}, "structure": {"cell": {"a": 8.589}, "sites": [["K", "8c", 0.25, 0.25, 0.25], ["Ce", "4a", 0, 0, 0], ["Pu", "4b", 0.5, 0.5, 0.5], ["O", "24e", 0.2601, 0, 0]], "relaxed_in": "r²SCAN", "starting_structure": "a calculated one from the Alexandria database"}, "ground_state": {"method": "r²SCAN", "program": "dft", "energy_above_hull_meV_per_atom": 54}, "notes_on_the_results": {"notes": ["By their coarse meshes of k-points, the list's energies can be several meV off.", "Spins are opposed in half of the Pu–Pu pairs at 6.07 Å and in all at 8.59 Å. The spins form alternating (111) layers, 5.0 Å apart. With its spins parallel, the net moment is 2.00 μB per formula unit, which counts the spin outside the spheres too.", "This is the lowest state found from eight collinear starts. The list's distances and energies, per Pu, are from rougher runs with fewer k-points, on the structure to which parallel spins first relaxed. With the two compared states relaxed and with the full k-points, this state lies 1.1 meV per Pu below parallel spins. In the list, the states at −42 and 0 are metals.", "The starting structure's symmetry leaves electrons in a partly filled degenerate level, which this order's lower symmetry splits. Parallel spins weren't found with the same distortion, so the small difference between the two may hold more than a coupling of the spins.", "Spin–orbit coupling, which the search of orders leaves out, splits an f shell's levels by itself, so the real crystal may gain nothing by distorting.", "In its magnetic order, a distortion strains the crystal by up to 0.4%, which is averaged out in the structure that is given.", "The list is from before parallel spins gained 270 meV per Pu, so its differences hold much of that gain, and aren't couplings of the spins."]}}